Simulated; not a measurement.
{"formula": "Mn3W(PO4)6", "space_group": "R3", "property": "electric field gradients and quadrupole couplings", "method": {"name": "r²SCAN+U (U = 1.7 eV on Mn and 3 eV on W)", "program": "dft", "known_error": "In our tests on 74 crystals, none a known magnet or with a U, 83 quadrupole couplings lay typically 10% from the measured ones, but small ones can be far off, and in four salts with nearly degenerate d orbitals Fe's Mössbauer splittings were mostly 1.6 to 3 times too large."}, "notes": ["The gradients are for atoms at rest. Vzz is the tensor's principal value of largest size. A coupling is the size of eQVzz/h, for the isotope's tabulated quadrupole moment Q (Stone, IAEA, INDC(NDS)-0833, 2021). A site's number counts its element's sites in the structure's order.", "Spin–orbit coupling is left out, which can move the gradients at and beside W. In our tests it moved some heavy elements' by next to nothing, and Bi's in Bi₂Se₃ by over half.", "We haven't compared a gradient at W with measurement, so the known error doesn't cover it.", "The gradients are those of the magnetic state, whose order, uneven filling of the orbitals or slight distortion can give a site a gradient or an asymmetry that the structure's symmetry forbids. Where it makes a site's atoms differ, the largest is given. An NQR line leaves out the hyperfine field of that order, which would split it.", "The remaining notes are on the crystal's structure and ground state.", "In our tests on oxides, the gap in r²SCAN with a U missed measured ones by 0.5 eV on average, and was about as often too wide as too narrow.", "r²SCAN+U can choose the wrong magnetic order, or give one to a crystal that really has none."], "values": {"sites": {"Mn1": {"Vzz_1e21_V_per_m2": -0.112, "asymmetry": 0.0, "Vzz_axis": "along c", "isotope": "55Mn", "quadrupole_coupling_size_MHz": 0.896, "highest_NQR_line_MHz": 0.269}, "Mn2": {"Vzz_1e21_V_per_m2": -0.035, "asymmetry": 0.0, "Vzz_axis": "along c", "isotope": "55Mn", "quadrupole_coupling_size_MHz": 0.277, "highest_NQR_line_MHz": 0.083}, "Mn3": {"Vzz_1e21_V_per_m2": 0.097, "asymmetry": 0.0, "Vzz_axis": "along c", "isotope": "55Mn", "quadrupole_coupling_size_MHz": 0.772, "highest_NQR_line_MHz": 0.232}, "W": {"Vzz_1e21_V_per_m2": -0.77, "asymmetry": 0.0}, "P1": {"Vzz_1e21_V_per_m2": 3.83, "asymmetry": 0.15}, "P2": {"Vzz_1e21_V_per_m2": 3.6, "asymmetry": 0.53}, "O1": {"Vzz_1e21_V_per_m2": 12.0, "asymmetry": 0.23, "isotope": "17O", "quadrupole_coupling_size_MHz": 7.45, "highest_NQR_line_MHz": 2.21}, "O2": {"Vzz_1e21_V_per_m2": 11.6, "asymmetry": 0.47, "isotope": "17O", "quadrupole_coupling_size_MHz": 7.17, "highest_NQR_line_MHz": 2.07}, "O3": {"Vzz_1e21_V_per_m2": 11.4, "asymmetry": 0.4, "isotope": "17O", "quadrupole_coupling_size_MHz": 7.03, "highest_NQR_line_MHz": 2.05}, "O4": {"Vzz_1e21_V_per_m2": 11.3, "asymmetry": 0.41, "isotope": "17O", "quadrupole_coupling_size_MHz": 7.01, "highest_NQR_line_MHz": 2.04}, "O5": {"Vzz_1e21_V_per_m2": 10.1, "asymmetry": 0.18, "isotope": "17O", "quadrupole_coupling_size_MHz": 6.26, "highest_NQR_line_MHz": 1.87}, "O6": {"Vzz_1e21_V_per_m2": 9.5, "asymmetry": 0.14, "isotope": "17O", "quadrupole_coupling_size_MHz": 5.88, "highest_NQR_line_MHz": 1.76}, "O7": {"Vzz_1e21_V_per_m2": 11.1, "asymmetry": 0.5, "isotope": "17O", "quadrupole_coupling_size_MHz": 6.88, "highest_NQR_line_MHz": 1.97}, "O8": {"Vzz_1e21_V_per_m2": 11.3, "asymmetry": 0.3, "isotope": "17O", "quadrupole_coupling_size_MHz": 7.02, "highest_NQR_line_MHz": 2.07}}}, "structure": {"cell": {"a": 8.169, "c": 21.619}, "sites": [["Mn", "3a", 0, 0, 0], ["Mn", "3a", 0, 0, 0.2124], ["Mn", "3a", 0, 0, 0.5078], ["W", "3a", 0, 0, 0.7193], ["P", "9b", 0.0037, 0.291, 0.6057], ["P", "9b", 0.0099, 0.7302, 0.1107], ["O", "9b", 0.0125, 0.817, 0.0485], ["O", "9b", 0.0267, 0.1933, 0.947], ["O", "9b", 0.0845, 0.2202, 0.2617], ["O", "9b", 0.0854, 0.218, 0.556], ["O", "9b", 0.1468, 0.4766, 0.3342], ["O", "9b", 0.1527, 0.6815, 0.436], ["O", "9b", 0.1999, 0.7469, 0.8292], ["O", "9b", 0.2034, 0.7558, 0.1234]], "relaxed_in": "r²SCAN+U (U = 1.7 eV on Mn and 3 eV on W)", "starting_structure": "a calculated one from the Alexandria database"}, "ground_state": {"method": "r²SCAN+U", "program": "dft", "energy_above_hull_meV_per_atom": 10, "magnetic_order": "ferrimagnetic"}, "notes_on_the_results": {"notes": ["By Löwdin's projections, Mn1's d orbitals hold 4.85 electrons, and dxy + dx²−y² − (dxz + dyz)/2 − dz² is +0.02, with z along the axis of Vzz; Mn2's d orbitals hold 4.85 electrons, and dxy + dx²−y² − (dxz + dyz)/2 − dz² is −0.02, with z along the axis of Vzz; Mn3's d orbitals hold 4.85 electrons, and dxy + dx²−y² − (dxz + dyz)/2 − dz² is −0.02, with z along the axis of Vzz. These counts move charge from anions to cations, so they compare only between sites with like neighbours, and to about 0.03 electron. A positive imbalance makes Vzz more positive, but uneven p orbitals, which aren't counted, often outweigh it."]}, "run_times": {"this_property": ["r²SCAN+U single point with electric field gradients (34 atoms, 128 k-points, spin-polarised): 83 s on 16 vCPUs (AMD EPYC).", "r²SCAN+U single point (34 atoms, 128 k-points, spin-polarised): 69 s on 16 vCPUs (AMD EPYC).", "Together these used 41 vCPU-minutes."]}}